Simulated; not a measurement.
{"formula": "Li2CdGeS4", "space_group": "Pmn2_1", "property": "the band gap in the modified Becke–Johnson potential, a semilocal stand-in for a hybrid", "method": {"name": "the mBJ potential, starting from the crystal as relaxed in r²SCAN", "program": "VASP 6.6.1", "run_in": "mBJ", "in_general": "Tran and Blaha's potential (2009) is made for gaps. It is self-consistent on the ground state's structure and magnetic order, without spin–orbit coupling. In our tests against measured gaps, it erred by 0.2 eV without bias for 29 common s–p semiconductors, where r²SCAN was 0.55 too low. mBJ averaged 0.7 too low for wide-gap insulators, 0.4 for empty d shells and 1.3 for copper(I). Open d shells can be far off. VASP gives the potential and its levels, and our own scripts find the band edges.", "caveats": ["The authors of mBJ fitted its two parameters to the measured band gaps of 23 solids, and this crystal may have been among them."]}, "structure": {"cell": {"a": 7.775, "b": 6.856, "c": 6.403}, "sites": [["Li", "4b", 0.2462, 0.1703, 0], ["Cd", "2a", 0, 0.3513, 0.4987], ["Ge", "2a", 0, 0.6738, 1.001], ["S", "2a", 0, 0.365, 0.8981], ["S", "2a", 0, 0.6926, 0.3473], ["S", "4b", 0.2289, 0.8319, 0.8797]], "relaxed_in": "r²SCAN", "starting_structure": "a measured one from the Crystallography Open Database"}, "values": {"band_gap_in_mBJ_in_eV": 3.64, "excess_of_the_least_direct_gap_over_the_band_gap_in_mBJ_in_eV": 0}, "notes_on_the_results": {"notes": ["Band gap in mBJ, by VASP, on the structure that r²SCAN gave: 3.64 eV, direct, at Γ.", "The potential's strength c, which follows from the cell's mean of |∇ρ|/ρ, is 1.28. Becke and Johnson's own potential has c = 1.", "Band gap in r²SCAN itself, by our DFT code in the ground state: 2.83 eV, direct, at Γ."]}, "run_times": {"this_calculation": ["VASP, mBJ ground state and band-edge search (16 atoms, 36 k-points): 3.9 min on 16 vCPUs (Intel Xeon)."]}}